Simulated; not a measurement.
{"formula": "CaPdPtSi2", "space_group": "I-4m2", "property": "Bader charges", "method": {"name": "r²SCAN, with Bader's analysis of the density", "program": "our DFT code", "known_error": "In our tests on over 100 crystals, our DFT code's and VASP's mean charges of an element differed by 0.01 e in the median, and by about 0.3 e at most, in perchlorates, where our DFT code's match a calculation with all the electrons."}, "notes": ["A Bader charge is not an oxidation state: in a salt it's usually smaller, and in an alloy it also counts how the atoms share the space.", "Our own script averages the atoms' charges, and gives any maximum of the density on a bond between two like atoms of a non-metal or metalloid to those atoms.", "Electrons between the atoms, as in an electride, count as an atom's unless the density has a maximum there.", "The values leave out spin–orbit coupling."], "structure": {"cell": {"a": 4.196, "c": 9.862}, "sites": [["Ca", "2a", 0, 0, 0], ["Pd", "2c", 0, 0.5, 0.25], ["Pt", "2d", 0, 0.5, 0.75], ["Si", "4e", 0, 0, 0.3779]], "relaxed_in": "r²SCAN", "starting_structure": "a calculated one from the Alexandria database"}, "values": {"mean_charges_e": {"Ca": 1.43, "Pd": -0.73, "Pt": -1.42, "Si": 0.36}, "mean_basin_volumes_Å3": {"Ca": 13.0, "Pd": 19.4, "Pt": 23.7, "Si": 15.4}}, "ground_state": {"method": "r²SCAN", "program": "our DFT code", "energy_above_hull_meV_per_atom": 19, "magnetic_order": "none"}, "run_times": {"this_property": ["Our DFT code, r²SCAN single point with Bader charges (5 atoms, 1,125 k-points): 15 s on 4 vCPUs (AMD EPYC)."]}}